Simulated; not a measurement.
{"formula": "MnUO4", "space_group": "Imma", "property": "a calculation that gave no result", "of": {"calculation": "magnetocrystalline anisotropy", "settings": {"functional": "r2SCAN", "self-consistent": true}}, "method": {"name": "magnetocrystalline anisotropy, for the crystal as relaxed in r²SCAN+U (U = 1.7 eV on Mn and 1 eV on uranium)", "program": "dft"}, "notes": ["The remaining notes are on the crystal's structure and ground state.", "In our tests on oxides of divalent Mn or Ni, the gap in r²SCAN with a U was mostly too narrow, by up to 1.8 eV.", "With spin–orbit coupling a gap in r²SCAN+U is usually too narrow, so it needn't be nearer the real one than the gap without.", "r²SCAN+U can choose the wrong magnetic order, or give one to a crystal that really has none."], "structure": {"cell": {"a": 6.649, "b": 7.007, "c": 6.726}, "sites": [["Mn", "4a", 0, 0, 0], ["U", "4e", 0, 0.25, 0.4823], ["O", "8h", 0, 0.0137, 0.6907], ["O", "8i", 0.2063, 0.25, 0.0188]], "relaxed_in": "r²SCAN+U (U = 1.7 eV on Mn and 1 eV on uranium)", "starting_structure": "a measured one from the Crystallography Open Database"}, "ground_state": {"method": "r²SCAN+U", "program": "dft", "energy_above_hull_meV_per_atom": 17, "magnetic_order": "ferromagnetic"}, "notes_on_the_results": {"notes": ["The anisotropy is not settled, since letting the spins cant changes it by more than their canting explains, as where the runs fill the orbitals in different ways. The finest k-mesh has 108 points, with 94 empty bands and a smearing of 0.05 eV."]}, "run_times": {"this_calculation": ["r²SCAN single point with force-theorem magnetic anisotropy (12 atoms, 108 k-points, spin-polarised): 49 s on 4 vCPUs (AMD EPYC).", "pymatgen, Ewald sums of magnetic dipoles: 1 s on 4 vCPUs (AMD EPYC).", "r²SCAN+SOC single point, 6 runs (12 atoms, 108 k-points): 41 s to 2.2 min each on 16 vCPUs (AMD EPYC), summing to 7.8 min.", "Together these used 2.1 vCPU-hours."]}}